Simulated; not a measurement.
{"material": "amorphous Si₈₂Zr₁₈ oxynitride with 67% N", "family": "silicate glasses and oxynitrides", "design": {"base": "Si", "second": "Zr", "second_percent": 18, "third": null, "third_percent": 0, "fourth": null, "fourth_percent": 0, "nitrogen": 67}, "nominal_atomic_percent": {"N": 40.18, "O": 19.79, "Si": 32.82, "Zr": 7.21}, "method": "The learned potential PET-MAD-S 1.6 cooled 6 melts of about 100 atoms (starting temperature 3600 to 4100 K) at 80 to 90 K/ps, with its pressure corrected to DFT's, to 45% of their starting temperature, and then to 300 K in a few ps. r²SCAN+rVV10 then relaxed each glass's atoms and volume at 0 K. Springs kept the hot anions from pairing. So fast a quench leaves more disorder than a real glass has, and the composition may really crystallise or unmix. VASP then calculated the cells in r²SCAN+rVV10 at one k-point, without spin. A learned potential proposes how the ions follow a strain or a field, and directions in which it slides are pinned. That can leave one cell's modulus a fifth too high. The moduli are Voigt's averages, an upper bound. Neighbours are counted within 1.32 times the cation's usual distance to its three nearest anions, and their means are over the cations. The mean bond length averages each kind of bond's median. The formation energy is from the elements' crystals and molecules, with no correction. The electrons' responses are plain r²SCAN's. The spectrum is of independent electrons on a finer mesh, with the empty bands raised by HSE06's shift. Tauc's line is fitted where α is 30,000 to 200,000 per cm, and no gap is given where it ends well below the cells' lowest transitions. The index is at 633 nm, from ε∞ in a finite field, with that spectrum's dispersion.", "check_against_measurements": {"summary": "Against measurements on dense films and bulk glasses of oxides and oxynitrides, this method's mean error, and its root-mean-square error in a change, were: density 1% low and 5% (45 cases); Young's modulus 18% low and 21% (29 cases); index 1% high and 3% (34 cases); dielectric constant κ 3% low and 37% (76 cases); Tauc gap 13% low and 23% (31 cases, and 1 with no value). Over amorphous materials of all sorts, they were 1% high and 2% for 50 bond lengths, and 1% high and 13% for 53 coordination numbers. No formation energy or thermal conductivity was compared.", "properties": {"density": {"bar": "met", "least_change_taken_as_resolved": "12%"}, "Young's modulus": {"bar": "missed, with an error in a change of 21% (23% among films), against a bar of 11% and 64% for predicting no change", "least_change_taken_as_resolved": "26%"}, "refractive index": {"bar": "missed, with an error in a change of 4.1% among films, against a bar of 3.5% and 19% for predicting no change", "least_change_taken_as_resolved": "7%"}, "dielectric constant κ": {"bar": "missed, with an error in a change of 37% (45% among films), against a bar of 15% and 90% for predicting no change", "least_change_taken_as_resolved": "45%"}, "Tauc gap": {"bar": "missed, with an error in a change of 23%, against a bar of 9% and 39% for predicting no change", "least_change_taken_as_resolved": "26%"}, "mean bond length": {"bar": "missed, with an error in a change of 2.7% among films, against a bar of 2% and 22% for predicting no change", "least_change_taken_as_resolved": "4%"}, "mean coordination number": {"bar": "missed, with an error in a change of 13% (15% among films), against a bar of 10% and 69% for predicting no change", "least_change_taken_as_resolved": "17%"}}}, "density_g_per_cm3": {"mean": 3.426, "standard_error": 0.035, "cells": 6}, "youngs_modulus_gpa": {"mean": 174.103, "standard_error": 4.359, "cells": 6}, "refractive_index": {"mean": 2.045, "standard_error": 0.012, "cells": 4}, "static_dielectric_constant": {"mean": 10.707, "standard_error": 0.488, "cells": 4}, "tauc_gap_ev": {"mean": 3.502, "standard_error": 0.125, "cells": 4}, "mean_coordination": {"mean": 4.29, "standard_error": 0.029, "cells": 6}, "mean_bond_length_angstrom": {"mean": 1.815, "standard_error": 0.005, "cells": 6}, "formation_energy_ev_per_atom": {"mean": -1.736, "standard_error": 0.011, "cells": 6}, "neighbours": {"N": {"Si": {"number": 2.45, "median_distance_angstrom": 1.729}, "Zr": {"number": 0.649, "median_distance_angstrom": 2.165}}, "O": {"Si": {"number": 1.681, "median_distance_angstrom": 1.652}, "Zr": {"number": 0.706, "median_distance_angstrom": 2.157}}, "Si": {"N": {"number": 2.995, "median_distance_angstrom": 1.729}, "O": {"number": 1.01, "median_distance_angstrom": 1.652}}, "Zr": {"N": {"number": 3.651, "median_distance_angstrom": 2.165}, "O": {"number": 1.953, "median_distance_angstrom": 2.157}}}, "spectrum": {"note": "Near and below the gap it includes the defect states that so fast a quench leaves.", "photon_energy_ev": [2.5, 3.0, 3.5, 4.0, 4.5, 5.0, 5.5, 6.0, 6.5], "epsilon_2": [0.0, 0.017, 0.064, 0.249, 0.506, 1.069, 1.638, 2.041, 2.345]}, "notes_on_the_results": {"remarks": ["HSE06's highest filled and lowest empty levels at Γ, which may be a defect's, lie 3.60, 3.01, 3.46, 2.95 eV apart in the cells. It puts the six levels on each side of the gap 0.96 eV further apart, on average, than r²SCAN does.", "Tauc's line is fitted to the cells' mean r²SCAN spectrum of independent electrons, raised by that much, where α is 30,000 to 200,000 cm⁻¹. α first reaches 10,000 cm⁻¹ at 3.85 eV and 100,000 cm⁻¹ at 4.85 eV.", "The cells' own indices are 2.065, 2.064, 2.036, 2.013, and those cells' mean density is 3.447 g/cm³."]}, "run_times": ["melt and quench on the learned potential PET-MAD-S 1.6 (with VASP's single points, to correct its pressure), 4 runs (100 to 102 atoms): 2,993 to 6,487 s each on 4 vCPUs (AMD EPYC, Intel Xeon).", "r²SCAN+rVV10 relaxation in VASP, 6 runs (100 to 102 atoms): 224 to 587 s each on 16 vCPUs (AMD EPYC).", "r²SCAN response to a field in VASP, 4 runs (100 atoms): 711 to 1,674 s each on 16 vCPUs (AMD EPYC, Intel Xeon).", "r²SCAN+rVV10 force constants in VASP, 4 runs (100 atoms): 328 to 978 s each on 16 vCPUs (AMD EPYC, Intel Xeon).", "r²SCAN+rVV10 elastic constants in VASP, 6 runs (100 to 102 atoms): 533 to 811 s each on 16 vCPUs (AMD EPYC, Intel Xeon).", "HSE06 levels in VASP, 4 runs (100 atoms): 113 to 219 s each on 16 vCPUs (AMD EPYC, Intel Xeon).", "r²SCAN optical spectrum in VASP, 4 runs (100 atoms): 500 to 740 s each on 16 vCPUs (AMD EPYC).", "melt and quench on the learned potential PET-MAD-S 1.6, 2 runs (100 atoms): 6,838 to 6,842 s each on 4 vCPUs (AMD EPYC)."]}